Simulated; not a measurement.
{"formula": "Ba3LaNb3O12", "space_group": "R3m", "property": "elastic stiffness", "method": {"name": "r²SCAN, from the stresses under small strains with the atoms relaxed, at 0 K", "program": "dft", "known_error": "In our tests of r²SCAN on semiconductors and insulators without moments, the bulk modulus was typically 6% from the measured one (167 crystals), and the shear modulus 4%, mostly too high (57)."}, "notes": ["The remaining notes are on the crystal's structure and ground state.", "In a wide-gap oxide of Ti, V, Nb, Ta, Mo or W, the gap in r²SCAN is typically 0 to 15% below the measured edge of absorption, by our tests."], "caution": "Some of these results are doubtful; see the notes after them.", "structure": {"cell": {"a": 5.757, "c": 27.618}, "sites": [["Ba", "3a", 0, 0, 0], ["Ba", "3a", 0, 0, 0.157], ["Ba", "3a", 0, 0, 0.5785], ["La", "3a", 0, 0, 0.4326], ["Nb", "3a", 0, 0, 0.2896], ["Nb", "3a", 0, 0, 0.7134], ["Nb", "3a", 0, 0, 0.8646], ["O", "9b", 0.1639, 0.8361, 0.3292], ["O", "9b", 0.1671, 0.8329, 0.4977], ["O", "9b", 0.1652, 0.8348, 0.7445], ["O", "9b", 0.1679, 0.8321, 0.9129]], "relaxed_in": "r²SCAN", "starting_structure": "a calculated one from the Alexandria database"}, "values": {"bulk_modulus_GPa": null, "shear_modulus_GPa": null, "young_modulus_GPa": null, "poisson_ratio": null, "elastically_stable": null, "elastic_constants_GPa": null, "density_g_per_cm3": 6.42}, "ground_state": {"method": "r²SCAN", "program": "dft", "energy_above_hull_meV_per_atom": 49, "magnetic_order": "none"}, "notes_on_the_results": {"notes": ["A strain of about 1% moves atoms by up to 0.32 Å, and that cell ends about 3 meV per atom below the relaxed crystal. So the crystal is unstable, or only a small barrier keeps it from a lower structure, and there are no reliable elastic constants. Atoms of the site La move furthest, one of them roughly along [120], under the strain ε₁ = +1% (x along a and y in the plane of a and b).", "A linear fit to the stresses all the same gives, in GPa, C₁₁ = 162, C₁₂ = 129, C₁₃ = 70.4, C₃₃ = 204, C₄₄ = −54.6, C₁₄ = −52.7 (atoms relaxed under strains of about 1%, x along a and y in the plane of a and b). By those the crystal would be mechanically unstable, but such a fit can't show that it is. These numbers may be far off, and don't count as results.", "That fit includes the lower structure's stress, so its numbers aren't this crystal's."]}, "run_times": {"this_property": ["r²SCAN relaxation in a fixed cell for the elastic constants, 4 runs (19 atoms, 108 k-points): from 46 s (9 steps) to 61 s (10 steps) on 16 vCPUs (AMD EPYC), summing to 3.4 min."]}}